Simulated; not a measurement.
{"formula": "Zr5CoPt2", "space_group": "Pbam", "property": "orbital make-up of the electronic states", "method": {"name": "r²SCAN, with Löwdin's projections of the states", "program": "our DFT code", "known_error": "In our tests on 61 crystals, our DFT code and VASP agreed within 0.05 eV on a centre and 1 point on a share nine times in ten, but another choice of orbitals often changes a share by 10 to 60% of itself, and typically moves a centre by 0.1 eV, or by 0.3 for an early metal's d and 0.7 for a metal's p."}, "notes": ["Our DFT code projects the states on free atoms' orbitals, made orthogonal by Löwdin's method, and our own script averages over energy, so counts and shares are approximate.", "A shell's centre is the mean energy of the middle 80% of its filled states, over all its element's atoms, and its marks are the means around their 10% and 90% points. Its count includes its share of the bonds, so a formally empty shell has one too.", "Energies are from the Fermi level, and states are counted down to −12 eV, or −17 for Zr 4d. A shell may have gaps between its marks, so its centre is a mean and needn't be a level. Weight in a distant band can pull a mark far out, and the centre too.", "Densities of states are of both spins, and are converged to about 5%, except beside narrow peaks and in dips. Those at the Fermi level are averaged over about 0.1 eV, so beside a steep edge they take in its tail.", "The rest of the states lies in shells that aren't named, such as most elements' outer s, or in no orbital, as between the atoms. Most metals' empty p shells aren't projected on, so their neighbours' counts and shares take in part of that weight.", "These states are calculated without spin–orbit coupling, which would split Pt 5d.", "The remaining notes are on the crystal's structure and ground state.", "r²SCAN puts the magnetic metals Cr, Fe and Co too low in energy beside many of their compounds, so one that has been made can seem unstable, most of all where that element is among its competing phases."], "values": {"filled_shells": {"Zr 4d": {"electrons_per_atom": 3.1, "centre_eV": -2.09, "lower_mark_eV": -4.6, "upper_mark_eV": -0.2}, "Co 3d": {"electrons_per_atom": 7.9, "centre_eV": -2.47, "lower_mark_eV": -3.1, "upper_mark_eV": -1.7}, "Pt 5d": {"electrons_per_atom": 8.8, "centre_eV": -4.09, "lower_mark_eV": -4.8, "upper_mark_eV": -2.9}}, "states_at_the_fermi_level_per_eV_per_atom": 0.85, "mean_states_per_eV_per_atom_in_ranges_from_the_fermi_level": {"−1.5 to 0 eV": 0.77, "−0.3 to 0 eV": 1.1, "0 to 0.3 eV": 0.78, "0 to 1.5 eV": 0.97}, "shares_at_the_fermi_level_percent": {"Zr 4d": 70, "Pt 5d": 6, "Co 3d": 5, "the rest": 18}, "states_at_the_fermi_level_per_eV_per_atom_of_its_element": {"Zr 4d": 0.96, "Co 3d": 0.32, "Pt 5d": 0.22}}, "structure": {"cell": {"a": 7.672, "b": 11.115, "c": 3.712}, "sites": [["Zr", "2a", 0, 0, 0], ["Zr", "4g", 0.1478, 0.2913, 0], ["Zr", "4h", 0.1792, 0.5706, 0.5], ["Co", "2c", 0, 0.5, 0], ["Pt", "4h", 0.0735, 0.8263, 0.5]], "relaxed_in": "r²SCAN", "starting_structure": "a calculated one from the Alexandria database"}, "ground_state": {"method": "r²SCAN", "program": "our DFT code", "energy_above_hull_meV_per_atom": 62, "magnetic_order": "none"}, "notes_on_the_results": {"notes": ["Within 1.5 eV of the Fermi level the density of states, per eV and atom and averaged over about 0.1 eV, is highest (1.23) at −0.25 eV. Within 1.5 eV of the Fermi level it is lowest (0.27) at −1.45 eV."]}, "run_times": {"this_property": ["Our DFT code, r²SCAN single point with density of states (16 atoms, 200 k-points, 972-point k-mesh for the density of states): 47 s on 16 vCPUs (AMD EPYC)."]}}